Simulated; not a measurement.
{"formula": "LiRu3O8", "space_group": "P2_1/c", "property": "magnetic ordering temperature, exchange couplings and magnons", "method": {"name": "r²SCAN linear response, with a classical Monte Carlo", "program": "The DFT code and UppASD 6.0.2", "known_error": "On insulators it came within a fifth of the measured ordering temperature for 10 of 16 in our first test, but within a quarter for only 3 of 11 in a second, where it gave 0.5 to 5 times the measured one."}, "notes": ["The spins are turned slightly, with all the electrons free to relax, and the energy is mapped on E = −Σ J e·e over pairs of unit vectors, so a positive J favours parallel spins.", "The magnons are from linear spin-wave theory without anisotropy.", "The response is on a k-mesh of 72 points, with 492 empty bands and a smearing of 0.05 eV.", "Moments on 4d and 5d elements, here Ru, often shrink when they're turned far, which this model leaves out. Of the insulators on which we first tested this response against measurement, only one had such spins.", "The Curie–Weiss temperature is much rougher than an ordering temperature, and can have the wrong sign where couplings compete.", "A coupling's neighbours are the number of such pairs that an atom of its first site has, on average.", "With the same couplings, quantum spins S would have mean-field and Curie–Weiss temperatures (S + 1)/S times as large as these classical ones.", "An element's sites are numbered as they come in the structure.", "The remaining notes are on the crystal's structure and ground state.", "r²SCAN can choose the wrong magnetic order, or give one to a crystal that really has none."], "caution": "Some of these results are doubtful; see the notes after them.", "values": {"neel_temperature_K": 583, "mean_field_temperature_K": 887, "curie_weiss_temperature_K": -899, "model_keeps_the_order": true, "magnon_bandwidth_meV": 260, "fastest_magnon_speed_km_per_s": 83, "slowest_magnon_speed_km_per_s": 56, "mean_spins_with_what_they_induce_μB": {"Ru1": 1.98, "Ru2": 2.09}, "chief_couplings": [{"pair": "Ru1–Ru2", "distance_Å": 3.08, "neighbours": 2, "spins": "opposed", "J_meV": -62.0}, {"pair": "Ru1–Ru2", "distance_Å": 3.54, "neighbours": 2, "spins": "opposed", "J_meV": -54.5}, {"pair": "Ru1–Ru2", "distance_Å": 3.58, "neighbours": 2, "spins": "opposed", "J_meV": -9.0}, {"pair": "Ru2–Ru2", "distance_Å": 3.48, "neighbours": 2, "spins": "opposed", "J_meV": -41.6}, {"pair": "Ru2–Ru2", "distance_Å": 3.69, "neighbours": 2, "spins": "parallel", "J_meV": -5.1}, {"pair": "Ru2–Ru2", "distance_Å": 4.58, "neighbours": 2, "spins": "parallel", "J_meV": 2.6}, {"pair": "Ru2–Ru2", "distance_Å": 7.09, "neighbours": 1, "spins": "parallel", "J_meV": 11.0}]}, "structure": {"cell": {"a": 5.505, "b": 4.58, "c": 10.088, "beta": 95.94}, "sites": [["Li", "2a", 0, 0, 0], ["Ru", "2d", 0.5, 0, 0.5], ["Ru", "4e", 0.2383, 0.0056, 0.7554], ["O", "4e", 0.0104, 0.2107, 0.1797], ["O", "4e", 0.2391, 0.6733, 0.0833], ["O", "4e", 0.2854, 0.2109, 0.9166], ["O", "4e", 0.487, 0.7087, 0.8293]], "relaxed_in": "r²SCAN", "starting_structure": "a guess, made by putting other elements into another crystal's structure, and relaxing or resizing it with learned potentials"}, "ground_state": {"method": "r²SCAN", "program": "dft", "energy_above_hull_meV_per_atom": 0, "magnetic_order": "antiferromagnetic"}, "notes_on_the_results": {"notes": ["In this calculation it is an insulator, with a gap of 0.33 eV. That is judged on a k-mesh, between whose points so narrow a gap may close. The moments on O1 (0.13 μB) and O3 (0.14 μB) count as induced, and not as spins.", "All of one atom's couplings add up to: Ru1 +250, Ru2 +218 meV. In such a sum each counts as positive where it favours this order. The model fades them out between 7 and 14 Å, and each sum is of the faded ones, though the chief couplings are given whole. In the model, parallel spins lie 231 meV per spin above this order, with the structure held.", "In the model this order is stable against every small turn, so no spiral, canting or other order lies lower.", "The remaining notes are on the crystal's structure and ground state.", "Without a U, the gap in r²SCAN of a compound with moments on an open d shell can be several times too narrow.", "The ground state leaves out spin–orbit coupling, which is strong on Ru, and can change or remove the moments, and with them the order and any gap."]}, "run_times": {"this_property": ["r²SCAN single point (48 atoms, 36 k-points, spin-polarised, light settings): 16 s on 16 vCPUs (AMD EPYC).", "r²SCAN single point with exchange couplings (48 atoms, 72 k-points, spin-polarised): 2.1 h on 16 vCPUs (Intel Xeon).", "UppASD, classical Heisenberg Monte Carlo temperature scan with the model's ground state and spin waves (12 spins and 1,656 couplings per cell, supercells of some thousands of spins): 22 s on 16 vCPUs (Intel Xeon).", "Together these used 33 vCPU-hours."]}}